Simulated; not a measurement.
{"formula": "WFe2Ni2", "space_group": "C2/m", "property": "orbital make-up of the electronic states", "method": {"name": "r²SCAN, with Löwdin's projections of the states", "program": "our DFT code", "known_error": "In our tests on 61 crystals, our DFT code and VASP agreed within 0.05 eV on a centre and 1 point on a share nine times in ten, but another choice of orbitals often changes a share by 10 to 60% of itself, and typically moves a centre by 0.1 eV, or by 0.3 for an early metal's d and 0.7 for a metal's p."}, "notes": ["Our DFT code projects the states on free atoms' orbitals, made orthogonal by Löwdin's method, and our own script averages over energy, so counts and shares are approximate.", "A shell's centre is the mean energy of the middle 80% of its filled states, over all its element's atoms, and its marks are the means around their 10% and 90% points. Its count includes its share of the bonds, so a formally empty shell has one too.", "Energies are from the Fermi level, and states are counted down to −12 eV, or −17 for W 5d. A shell may have gaps between its marks, so its centre is a mean and needn't be a level. Weight in a distant band can pull a mark far out, and the centre too.", "Densities of states are of both spins, and are converged to about 5%, except beside narrow peaks and in dips. Those at the Fermi level are averaged over about 0.1 eV, so beside a steep edge they take in its tail.", "The rest of the states lies in shells that aren't named, such as most elements' outer s, or in no orbital, as between the atoms. Most metals' empty p shells aren't projected on, so their neighbours' counts and shares take in part of that weight.", "These states are calculated without spin–orbit coupling, which would split W 5d.", "The remaining notes are on the crystal's structure and ground state.", "r²SCAN puts the magnetic metals Cr, Fe and Co too low in energy beside many of their compounds, so one that has been made can seem unstable, most of all where that element is among its competing phases.", "r²SCAN can give a metal moments that are too large, or that the real one lacks, and can choose the wrong order."], "structure": {"cell": {"a": 8.083, "b": 3.58, "c": 5.794, "beta": 134.4}, "sites": [["W", "2a", 0, 0, 0], ["Fe", "4i", 0.407, 0, 0.2114], ["Ni", "4i", 0.1986, 0, 0.5969]], "relaxed_in": "r²SCAN", "starting_structure": "a calculated one from the Alexandria database"}, "values": {"filled_shells": {"W 5d": {"electrons_per_atom": 5.2, "centre_eV": -3.21, "lower_mark_eV": -5.3, "upper_mark_eV": -0.7}, "Fe 3d": {"electrons_per_atom": 6.7, "centre_eV": -2.94, "lower_mark_eV": -4.9, "upper_mark_eV": -0.8}, "Ni 3d": {"electrons_per_atom": 8.8, "centre_eV": -2.34, "lower_mark_eV": -4.2, "upper_mark_eV": -0.9}}, "states_at_the_fermi_level_per_eV_per_atom": 0.56, "mean_states_per_eV_per_atom_in_ranges_from_the_fermi_level": {"−1.5 to 0 eV": 1.19, "−0.3 to 0 eV": 0.78, "0 to 0.3 eV": 0.52, "0 to 1.5 eV": 0.83}, "shares_at_the_fermi_level_percent": {"Fe 3d": 41, "Ni 3d": 33, "W 5d": 17, "the rest": 9}, "states_at_the_fermi_level_per_eV_per_atom_of_its_element": {"W 5d": 0.48, "Fe 3d": 0.57, "Ni 3d": 0.46}}, "ground_state": {"method": "r²SCAN", "program": "our DFT code", "energy_above_hull_meV_per_atom": 168, "magnetic_order": "ferromagnetic"}, "notes_on_the_results": {"notes": ["Within 1.5 eV of the Fermi level the density of states, per eV and atom and averaged over about 0.1 eV, is highest (1.79) at the lower end of that range. Within 1.5 eV of the Fermi level it is lowest (0.52) at +0.20 eV."]}, "run_times": {"this_property": ["Our DFT code, r²SCAN single point with density of states (5 atoms, 12×12×12 k-mesh, 22×22×22 k-mesh for the density of states, spin-polarised): 2.3 min on 16 vCPUs (Intel Xeon)."]}}